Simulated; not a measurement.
{"property": "capture of carriers at a defect's level", "host": "crystalline InGaZnO₄, with Ga and Zn ordered in rows", "formula": "InGaZnO4", "space_group": "P2/m", "defect": "an interstitial O next to an interstitial O", "symbol": "O_i–O_i", "level": "(-1/-2)", "series": ["Capture at the levels of O_i–O_i in crystalline InGaZnO₄, with Ga and Zn ordered in rows", "Capture at the (-1/-2) level of O_i in crystalline InGaZnO₄, with Ga and Zn ordered in rows, alone and with a neighbouring defect"], "method": "Every value is calculated by DFT, and not measured, in our plane-wave PAW DFT code. Each is under its method's name: the screened hybrid HSE06; DD-r²SCAN, which is r²SCAN with a share of 1/ε∞ = 0.247 of unscreened exact exchange; the middle-range hybrid HISS; or plain r²SCAN, whose gap is too narrow. The cell has 168 sites, on r²SCAN's lattice, with one mean-value k-point and smooth cutoffs centred on 510 eV (HSE06 and HISS) and 540 eV (DD-r²SCAN and r²SCAN). Each charge's start came from a search of many sites, shapes and spins in r²SCAN and HSE06, on an earlier build. HSE06 relaxed those starts. To find two states that a downhill path joins, one charge's structure is then given the other charge and relaxed. Each method relaxed both states at those spins, and followed each along the line through the minima, with closed shells kept unpolarised. Lower electronic states were searched for at both minima's structures, and not at the other points. The points take a looser SCF tolerance than the default, which moved a test's energy by under 0.2 meV. Where the carrier leaves its orbital on the defect, the difference of the two curves is extended as a straight line. Levels have Kumagai and Oba's correction (Phys. Rev. B 89, 195205), and count from that method's own band edges. The ions beyond the cell are added, as a second vibration that a point charge displaces, to the relaxation energies, Huang–Rhys factors, light, barriers and cross-sections. Cross-sections follow Alkauskas, Yan and Van de Walle (Phys. Rev. B 90, 075202), on each method's anharmonic curves. All take HSE06's electron–phonon coupling with the bands within 26 meV of the edge, uncorrected for the cell's charge, and a point charge's Sommerfeld factor at HSE06's harmonic mean mass. That analysis is by our own code. There is no spin–orbit coupling, dispersion term, vibrational entropy or narrowing of the gap by vibrations.", "lab_check": {"result": "This kind missed most of the marks that were set before it was compared with measurements. Only its levels passed. The figures are HSE06's, mostly for Si, Ge and GaN, and no gate oxide or silicon nitride was checked.", "levels": "Passed in HSE06 and DD-r²SCAN, and missed in the other two. 55 of 57 were found, and missed by 0.13 eV on average (10% of the gap), and by up to 0.67. DD-r²SCAN's missed by 0.13, HISS's by 0.18 and r²SCAN's by 0.28. Differences within a host missed by 0.14 eV, which is 90% of their mean size, though those over 0.2 eV had the right sign in 93% of pairs. The only three in oxides (Ga₂O₃ and ZnO) were all about 0.4 eV too shallow (34 to 71% of their depth). HSE06's gaps of GaN and AlN are 8% too narrow, and the other hybrids' 5 to 16% too wide. Oxides' gaps may be further off.", "relaxation_energies": "Missed. 20 were too large by 0.17 eV on average (53% of the measured mean), as an offset and not a factor, and the other hybrids' were larger still. In GaN about 0.07 eV of that comes from how the measured ones are defined. Changes within a host were good to 28%, and those over 0.1 eV had the right sign in 96% of pairs. Ten phonon energies were 37% too low, largely as they leave out the ions beyond the cell.", "light": "Missed. All 16 energies were too low, by 0.45 eV on average (17%; DD-r²SCAN's missed by 12% and HISS's by 11%) and by up to 1.3 in ZnO, though changes over 0.2 eV within a host all had the right sign. Ten widths in GaN were within 11% on average, but their order was unreliable.", "cross_sections": "Missed badly. 30 of 44 got a value. The 16 that release under three times their relaxation energy were off by a median factor of 10, and by up to 10⁵. The other 14 were off by a median factor of about 6,000, and by up to 10¹⁰ or more, nearly all too low, as were all 7 at attractive centres.", "barriers": "Missed. The cross-sections' own had a value for only 11, which missed by 0.02 eV on average, or as much as their size. Of the 16 classical barriers on the curves, 8 were under 0.1 eV, and the rest were 0.12 to 2.3 eV. So a high barrier or a small cross-section here doesn't show that the real capture is slow."}, "known_error": "A random sample, of 69 levels of 25 defects, was repeated in HSE06 in a cell about twice as large, at one k-point. In gaps over 2 eV the levels moved by 0.3% of the gap on average, the relaxation energies by 1.5% of their mean and the barriers by 5% of theirs. In narrower gaps those were 1.3%, 7% and 27%, the last mostly in a few cases. Cross-sections typically moved under twofold, but at worst by over 10⁵ (in Ge). By the later, fuller set of those repeats, about one in nine distances between the minima, and one in seven Huang–Rhys factors, moved by 10% or more. Searching 26 crossings in all coordinates changed their barriers by about 20% of their mean, and lowered 5 by over 0.1 eV. In a small cell, VASP's HSE06 repeated 172 sums of the two relaxation energies to 0.3% of their mean in the wider gaps, and to 0.5% in the narrower. In one more it ended in another electronic state, and was 55% higher. A barrier that rests on an extended curve is rough. Searching 61 defects again, with three times the random moves, found a lower state at 7 of their 183 stable charges (4%).", "definitions": "Q is the mass-weighted distance along the straight line from the higher charge's minimum (x = 0) to the lower's (x = 1). A charge's relaxation energy is its energy at the other's structure above its own minimum. Its phonon energy is from the cell's curvature along Q about that minimum, and its Huang–Rhys factor counts the phonons in its relaxation. A barrier on the curves is the least classical energy at which the two states meet, with the carrier at its band's edge. Tunnelling or a crossing off the line can make a real activation energy far lower, and a repulsive centre's field adds to it. Marcus's is (released − λ)²/4λ, for the mean relaxation energy λ, where the two are within twofold. A capture is inverted if it releases more than the final charge's relaxation energy. Light's energies are vertical ones, between the level and that band's edge. They're given where they lie in the gap and both charges keep the carrier on the defect, and don't show that it glows. A width is at half height, for a Gaussian. It takes one vibration along the line for all those in the cell, and so is narrower than they would give wherever soft and stiff ones both take part. A cross-section is for direct capture by many phonons alone, into one final structure, and is the coefficient over √(3kT/m), with the density-of-states mass. It leaves out capture through excited or hydrogen-like states, other vibrations, Auger capture and light, so a real one can be far larger. The carrier is taken to be in its band, though many oxides trap holes by themselves. A host's atom between the sites, with an empty site beside it, has sometimes just swung aside by about 1 Å, with its bonds whole. A small v is a vacancy.", "notes_with_values_in_HSE06_unless_they_name_another_method": ["Some of these results are doubtful; see the notes after them."], "band_gap_eV": {"HSE06": 3.02, "DD-r²SCAN": 4.08, "HISS": 4.04, "r²SCAN": 1.79}, "level_above_valence_band_eV": {"HSE06": 2.02, "DD-r²SCAN": 2.64, "HISS": 2.53, "r²SCAN": 1.24}, "distance_between_the_minima_u½Å": {"HSE06": 2.89, "DD-r²SCAN": 2.98, "HISS": 3.02, "r²SCAN": 5.5}, "longest_move_of_an_atom_Å": {"HSE06": 0.2, "DD-r²SCAN": 0.21, "HISS": 0.24, "r²SCAN": 0.54}, "part_of_each_relaxation_energy_from_ions_beyond_the_cell_eV": 0.26, "states": [{"charge": -1, "net_spin_μB": 1, "structure_in_HSE06": "One O lies between the sites, with 2 Ga at 1.92 to 1.96 Å, 1 Zn at 2.03 Å and 5 O at 2.29 to 2.49 Å. One O lies 0.90 Å from a 4-fold site of O, with 1 O at 1.44 Å, 1 Ga at 1.89 Å and 1 Zn at 2.07 Å. Those two atoms are 2.55 Å apart. Of the host's other atoms, these have drawn apart: Ga–O from 1.89 to 2.80 Å.", "relaxation_energy_eV": {"HSE06": 1.07, "DD-r²SCAN": 1.22, "HISS": 1.33, "r²SCAN": 0.75}, "phonon_energy_meV": {"HSE06": 30, "DD-r²SCAN": 31, "HISS": 32, "r²SCAN": 17}, "Huang_Rhys_factor": {"HSE06": 31.0, "DD-r²SCAN": 35.0, "HISS": 37.0, "r²SCAN": 32.0}}, {"charge": -2, "net_spin_μB": 0, "structure_in_HSE06": "One O lies between the sites, with 2 Ga at 1.83 to 1.84 Å and 1 Zn at 1.94 Å. One O lies 0.94 Å from a 4-fold site of O, with 1 O at 1.46 Å, 1 Ga at 1.91 Å and 2 Zn at 2.08 to 2.24 Å. Those two atoms are 2.60 Å apart. Of the host's other atoms, these have drawn together: O–In from 3.38 to 2.47 Å. Of the host's other atoms, these have drawn apart: Ga–O from 1.89 to 2.84 Å.", "relaxation_energy_eV": {"HSE06": 1.3, "DD-r²SCAN": 1.42, "HISS": 1.51, "r²SCAN": 1.03}, "phonon_energy_meV": {"HSE06": 33, "DD-r²SCAN": 34, "HISS": 35, "r²SCAN": 19}, "Huang_Rhys_factor": {"HSE06": 35.0, "DD-r²SCAN": 38.0, "HISS": 40.0, "r²SCAN": 44.0}}], "electron_capture": {"reaction": "O_i–O_i(-1) + e⁻ → O_i–O_i(-2)", "centre": "repulsive", "energy_released_eV": {"HSE06": 1.0, "DD-r²SCAN": 1.44, "HISS": 1.51, "r²SCAN": 0.55}, "barrier_on_the_curves_eV": {"HSE06": 0.02, "DD-r²SCAN": 0.0, "HISS": 0.0, "r²SCAN": 0.06}, "Marcus's_barrier_eV": {"HSE06": 0.01, "DD-r²SCAN": 0.0, "HISS": 0.0, "r²SCAN": 0.03}, "absorbed_light_that_frees_the_carrier_eV": {"HSE06": 2.07, "DD-r²SCAN": 2.66, "HISS": 2.84, "r²SCAN": 1.3}, "doubts_on_the_cross_section": "The coupling along the line is very weak, as it is where symmetry forbids it, so other vibrations, or a band just past the edge, may carry the capture.", "direct_multiphonon_cross_section_at_300_K_cm²": {"HSE06": 5.3e-19, "DD-r²SCAN": 1.1e-18, "HISS": 1.1e-18}, "its_range_among_the_hybrids_in_decades": 0.3, "in_HSE06": {"coupling_eV_per_u½Å": 0.0017, "coupling_taken_at": "O_i–O_i(-2)", "Sommerfeld_factor_at_300_K": 0.041, "coefficient_at_300_K_cm³_per_s": 1.2e-11, "cross_section_cm²": {"150 K": 2.2e-19, "450 K": 7.3e-19}, "its_activation_energy_near_300_K_eV": 0.02}}, "hole_capture": {"reaction": "O_i–O_i(-2) + h⁺ → O_i–O_i(-1)", "centre": "attractive", "energy_released_eV": {"HSE06": 2.02, "DD-r²SCAN": 2.64, "HISS": 2.53, "r²SCAN": 1.24}, "barrier_rests_on_an_extended_curve_in": "HSE06, DD-r²SCAN, HISS and r²SCAN", "Marcus's_barrier_eV": {"HSE06": 0.15, "DD-r²SCAN": 0.33, "HISS": 0.22, "r²SCAN": 0.03}, "emitted_light_eV": {"HSE06": 0.95, "DD-r²SCAN": 1.42, "HISS": 1.2, "r²SCAN": 0.49}, "its_width_at_0_K_eV": {"HSE06": 0.44, "DD-r²SCAN": 0.48, "HISS": 0.51, "r²SCAN": 0.34}, "absorbed_light_that_frees_the_carrier_eV": {"DD-r²SCAN": 4.06, "HISS": 4.04}, "doubts_on_the_cross_section": "An attractive centre often captures much faster through its hydrogen-like states.", "direct_multiphonon_cross_section_at_300_K_cm²": {"HSE06": 3.4e-16, "DD-r²SCAN": 9.5e-19, "HISS": 6.6e-17}, "its_range_among_the_hybrids_in_decades": 2.6, "in_HSE06": {"coupling_eV_per_u½Å": 0.017, "coupling_taken_at": "O_i–O_i(-1)", "Sommerfeld_factor_at_300_K": 35.0, "coefficient_at_300_K_cm³_per_s": 2.8e-09, "cross_section_cm²": {"150 K": 1.6e-16, "450 K": 8.8e-16}, "its_activation_energy_near_300_K_eV": 0.05}}, "agreement_between_methods": {"the_level_lies": {"in the gap's upper half": "HSE06, DD-r²SCAN, HISS and r²SCAN"}, "the_lower_barrier_on_the_curves_is": {"the electron's": "HSE06, DD-r²SCAN, HISS and r²SCAN"}, "the_electron's_capture_is": {"not inverted": "HSE06 and r²SCAN", "inverted": "DD-r²SCAN and HISS"}, "the_hole's_capture_is": {"inverted": "HSE06, DD-r²SCAN, HISS and r²SCAN"}, "range_of_λ_among_the_hybrids_as_percent_of_its_mean": 18}, "atoms_in_HSE06": {"orbital_that_takes_the_carrier": "By Löwdin's projections at x = 0.5 and one k-point, which can make like atoms differ, it has 57% on O1 (mostly p), 15% on O4 (mostly p) and 7% on O5 (mostly p), and 1% on the half of the atoms that is furthest from the defect.", "bonds_and_near_distances_that_change_most_Å_from_-1_to_-2": ["O1–O4 2.29 → 2.48", "Ga2–O11 2.100 → 2.261", "O10–In1 2.610 → 2.467", "Ga2–O1 1.959 → 1.843", "O4–Zn1 2.178 → 2.275", "Ga3–O4 2.046 → 1.952", "Zn1–O1 2.030 → 1.936"], "columns": "atom | place at x = 0, in Å from the defect's middle | move to x = 1, in Å | moments at x = 0 and 1, in μB | Bader charges likewise", "nearest_atoms": ["O1 | 0.75 0.83 0.61 | -0.01 0.03 -0.03 | 0.64 0.00 | -0.91 -1.35", "O2 | -0.75 -0.83 -0.61 | -0.02 -0.04 0.00 | 0.01 0.00 | -0.73 -0.74", "O3 | -1.56 0.23 -0.07 | -0.06 0.01 -0.14 | 0.02 0.00 | -0.72 -0.74", "Ga1 | 0.91 -1.05 0.25 | 0.03 0.12 -0.02 | 0.01 0.00 | 2.00 2.00", "Ga2 | -0.72 1.96 -0.01 | 0.04 -0.05 0.09 | 0.01 0.00 | 2.03 2.02", "Zn1 | 2.42 1.87 0.09 | -0.06 -0.07 -0.03 | 0.02 0.00 | 1.39 1.38", "Zn2 | -0.88 -0.13 -2.56 | 0.00 0.01 0.01 | 0.00 0.00 | 1.38 1.38", "Zn3 | -2.85 -1.19 0.20 | 0.01 -0.01 -0.01 | 0.00 0.00 | 1.37 1.36", "O4 | 2.48 -0.24 -0.45 | 0.10 -0.15 -0.09 | 0.16 0.00 | -1.26 -1.34", "O5 | -0.84 1.92 2.00 | -0.10 0.04 0.06 | 0.08 0.00 | -1.28 -1.31", "O6 | 0.81 3.06 -0.42 | -0.05 0.04 -0.03 | 0.01 0.00 | -1.33 -1.34", "O7 | 0.81 -1.16 2.12 | 0.02 0.00 -0.01 | 0.00 0.00 | -1.32 -1.32", "O8 | 2.58 1.90 2.12 | 0.00 0.00 0.01 | 0.00 0.00 | -1.30 -1.29", "O9 | -2.69 -1.10 -2.37 | -0.01 -0.01 -0.03 | 0.00 0.00 | -1.34 -1.34", "O10 | 0.91 -1.00 -2.68 | 0.00 0.01 -0.08 | 0.00 0.00 | -1.34 -1.34", "O11 | -0.73 1.82 -2.11 | 0.00 0.00 -0.07 | 0.00 0.00 | -1.34 -1.34", "Ga3 | 2.48 -0.08 -2.49 | 0.03 -0.03 0.02 | 0.00 0.00 | 2.00 2.00", "O12 | 4.10 -1.07 -2.31 | 0.06 -0.03 -0.12 | 0.01 0.00 | -1.34 -1.35", "In1 | 0.82 -1.02 -5.29 | 0.01 0.00 0.06 | 0.00 0.00 | 1.99 1.98"]}, "curves_in_HSE06": {"columns": "x | Q in u½Å | the cell's energy in eV above its own minimum, of O_i–O_i(-1) | of O_i–O_i(-2). Brackets mark a point that the curve leaves out, as one charge's electrons are changing their state there or before it, and a dash one that wasn't obtained.", "points": ["-1.63 | -4.72 | 2.607 | –", "-1.21 | -3.51 | 1.409 | (4.228)", "-0.81 | -2.33 | 0.609 | (3.091)", "-0.40 | -1.16 | 0.148 | 1.982", "0.00 | 0.00 | 0.000 | 1.039", "0.25 | 0.72 | 0.055 | 0.591", "0.50 | 1.45 | 0.214 | 0.265", "0.75 | 2.17 | 0.471 | 0.067", "1.00 | 2.89 | 0.813 | 0.000", "1.36 | 3.93 | (1.384) | 0.144", "1.73 | 5.01 | – | 0.607", "2.11 | 6.09 | – | 1.408", "2.50 | 7.21 | – | 2.609"]}, "host_crystal": {"primitive_cell_Å": ["6.6346 0.0248 0.0275", "-1.6479 2.8543 0.0000", "1.6985 0.9806 8.6074"], "supercell_matrix": [[-2, -3, 1], [0, 3, -1], [-1, -3, -1]], "nearest_image_Å": 13.2, "means_over_directions_in_r²SCAN": {"optical_permittivity": 4.05, "static_permittivity": 11.9, "mean_longitudinal_optical_phonon_meV": 70}, "masses_of_one_band_and_valley_in_HSE06": {"electron": {"density_of_states": 0.25, "harmonic_mean": 0.25}, "hole": {"density_of_states": 2.1, "harmonic_mean": 1.7}}}, "notes_on_the_results": {"notes_with_values_in_HSE06_unless_they_name_another_method": ["O_i–O_i(-1) is never the lowest charge (a negative U), by at least 0.47 eV: 0 and -2 are equal at 2.50 eV from the valence band's edge.", "In the search for starts this pair at -1 lay above its separated parts at every Fermi level, so there it isn't bound, and would last only while they can't move.", "In r²SCAN an atom ended over 0.25 Å from its start, so the values are for another structure than HSE06's."]}, "run_times": ["HSE06 relaxation and search for lower electronic states in our DFT code, 3 runs (170 atoms): 22 to 44 s each on one H100.", "HSE06 in our DFT code: both charges' relaxations, the points of both curves, and the searches for lower electronic states (170 atoms): 203 s on one H100.", "HSE06 relaxation of the perfect supercell, and band edges in the primitive cell, in our DFT code (168 atoms): 20 s on one H200.", "HSE06 electron–phonon couplings with the band edges in our DFT code (170 atoms): 165 s on one H100.", "DD-r²SCAN in our DFT code: both charges' relaxations, the points of both curves, and the searches for lower electronic states (170 atoms): 280 s on one H100.", "DD-r²SCAN relaxation of the perfect supercell, and band edges in the primitive cell, in our DFT code (168 atoms): 27 s on one H200.", "HISS in our DFT code: both charges' relaxations, the points of both curves, and the searches for lower electronic states (170 atoms): 309 s on one H100.", "HISS relaxation of the perfect supercell, and band edges in the primitive cell, in our DFT code (168 atoms): 41 s on one H200.", "r²SCAN in our DFT code: both charges' relaxations, the points of both curves, and the searches for lower electronic states (170 atoms): 1,084 s on 32 vCPUs (Intel Xeon 6975P-C).", "r²SCAN relaxation of the perfect supercell, and band edges in the primitive cell, in our DFT code (168 atoms): 18 s on 32 vCPUs (AMD EPYC)."]}